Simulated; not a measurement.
{"formula": "AgBi2TaO6", "space_group": "P2_1/c", "property": "lattice thermal conductivity", "of": {"temperature_K": 300}, "method": {"name": "harmonic phonons by finite displacements in r²SCAN", "program": "Our DFT code for the forces and phonopy 4.13 for the interpolation, with our own scripts for the force constants and sums", "known_error": "In our tests of r²SCAN, 11 of 136 crystals with a measured structure had an imaginary mode, and in 7 crystals whose lowest mode was at 20i to 73i cm⁻¹, VASP's lay within 9 cm⁻¹ of it."}, "notes": ["Wavevectors q are in the reciprocal axes of the conventional cell.", "The vibrations are calculated without spin–orbit coupling, which can shift them with such heavy atoms.", "The remaining notes are on the crystal's structure and ground state.", "r²SCAN puts Cu's and Ag's filled d levels too high, so such a compound's gap is typically 0.8 to 1.5 eV too narrow, and can close.", "With spin–orbit coupling a gap in r²SCAN is usually too narrow, so it needn't be nearer the real one than the gap without."], "caution": "Some of these results are doubtful; see the notes after them.", "structure": {"cell": {"a": 5.742, "b": 5.26, "c": 11.191, "beta": 119.12}, "sites": [["Ag", "2a", 0, 0, 0], ["Bi", "4e", 0.2071, 0.0449, 0.7182], ["Ta", "2d", 0.5, 0, 0.5], ["O", "4e", 0.1573, 0.1953, 0.4232], ["O", "4e", 0.3015, 0.7636, 0.8653], ["O", "4e", 0.4164, 0.6732, 0.1356]], "relaxed_in": "r²SCAN", "starting_structure": "a calculated one from the Alexandria database"}, "values": {"conductivity_W_per_m_K": null}, "ground_state": {"method": "r²SCAN", "program": "our DFT code", "energy_above_hull_meV_per_atom": 51, "magnetic_order": "none"}, "notes_on_the_results": {"notes": ["No conductivity was calculated, since the Boltzmann equation needs every phonon to be real.", "There are imaginary modes at 1 of the 8 wavevectors that were calculated. The lowest calculated mode is 25i cm⁻¹ at q = (1/2, 0, 0). It has 44% of its kinetic energy on O, 36% on Bi and 20% on Ta. O moves furthest. So the crystal would distort at 0 K, unless zero-point motion prevents it. Heat can make such a structure stable, which harmonic phonons can't show."]}, "run_times": {"this_property": ["Our DFT code, r²SCAN single point, 145 runs: from 7 s (20 atoms, 96 k-points) to 1.8 min (40 atoms, 48 k-points) on 16 vCPUs, summing to 89 min.", "Our DFT code, r²SCAN DFPT permittivity and Born charges with their ground state (20 atoms, 60 k-points, further k-points of its own for the field's response): 18 s on 16 vCPUs (AMD EPYC).", "phonopy, phonon spectrum and thermal properties from given force constants (20 atoms): 5 s on 4 vCPUs (AMD EPYC).", "phonopy, phonon density of states from given force constants (20 atoms): 2 s on 4 vCPUs (AMD EPYC).", "Together these used 24 vCPU-hours."]}}